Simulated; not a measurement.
{"formula": "BiMnIn2S6", "space_group": "P-1", "property": "lattice thermal conductivity", "of": {"temperature_K": 600}, "method": {"name": "the phonons' Boltzmann equation with three-phonon, four-phonon and isotope scattering but none by spins, and wave-like tunnelling between branches, on forces from r²SCAN", "program": "The DFT code, phono3py 4.13 and FourPhonon 1.3, with our own scripts for the force constants", "known_error": "In our tests near 300 K, some in PBEsol, crystals that were too anharmonic for this method or had imaginary modes came out at 0.3 to 4 times the measured value."}, "notes": ["The crystal is taken as perfectly ordered, and any mixing of its elements on one kind of site, as in a solid solution, would usually lower the conductivity, and greatly if their masses differ widely.", "The forces are those of the antiferromagnetic state that was calculated, at 0 K. Heat that the spins carry is left out, and so is their scattering of phonons. That scattering would lower the lattice's part, above all where the spins are disordered. In our test at 300 K, MnF₂, MnO and MnTe, and NiO and Fe₂O₃ with a U, came out at 0.7 to 1.4 times their measured conductivities, but Cr₂O₃ at 3.4 times.", "An element's sites are numbered in the order in which the structure lists them.", "Wavevectors q are in the reciprocal axes of the conventional cell.", "The vibrations are calculated without spin–orbit coupling, which can shift them with such heavy atoms.", "The remaining notes are on the crystal's structure and ground state.", "Without spin–orbit coupling, the gap in r²SCAN of a compound of Pb, Bi or Po can be far wider than the real one, as it is in PbTe and Bi₂Te₃.", "r²SCAN can choose the wrong magnetic order, or give one to a crystal that really has none."], "caution": "Some of these results are doubtful; see the notes after them.", "values": {"conductivity_W_per_m_K": null}, "structure": {"cell": {"a": 6.741, "b": 8.269, "c": 8.802, "alpha": 87.78, "beta": 81.29, "gamma": 83.08}, "sites": [["Bi", "2i", 0.2454, 0.0947, 0.403], ["Mn", "2i", 0.2494, 0.7383, 0.7705], ["In", "2i", 0.2073, 0.5875, 0.2599], ["In", "2i", 0.2909, 0.2312, 0.9151], ["S", "2i", 0.0739, 0.1247, 0.138], ["S", "2i", 0.1347, 0.4699, 0.7799], ["S", "2i", 0.1376, 0.7724, 0.4841], ["S", "2i", 0.3448, 0.0137, 0.7135], ["S", "2i", 0.3679, 0.7333, 0.0347], ["S", "2i", 0.4336, 0.3695, 0.3651]], "relaxed_in": "r²SCAN", "starting_structure": "a calculated one from the Alexandria database"}, "ground_state": {"method": "r²SCAN", "program": "dft", "energy_above_hull_meV_per_atom": 94, "magnetic_order": "antiferromagnetic"}, "notes_on_the_results": {"notes": ["The conductivity isn't settled, since at 600 K the calculated widths of its phonons are on average 19.4% of their frequencies, counting none as over 100%, and we trust this perturbation theory only up to 8%. Without four-phonon scattering, whose calculated rates are unsure once they are so high, the mean width would be 12.3%. The fitted force constants give no imaginary phonon.", "The solution itself came to 0.52 W/(m K), as a mean over directions. That and the figures below may be far off, and count as no values. In our tests, crystals that were too anharmonic mostly came out at 0.4 to 0.9 times their measured conductivities, but CuI at 4 times. The force constants were fitted to the forces in 70 randomly displaced supercells, without the long-range forces of Born charges, which couldn't be calculated.", "By direction, the solution came to 0.66 W/(m K) along a, 0.48 along b and 0.42 along c, and its principal values are 0.42, 0.48 and 0.67. The lowest lies 13° from c.", "The heat capacity is 1.69 MJ/(m³ K). In displacements as large as classical thermal motion's, the cubic forces are 29% of the harmonic ones. The strongest bonds set that figure, which says little of a loosely held atom. Over all the modes, most of which carry little heat, the phonons' widths are on average 19.4% of their frequencies, and would be 12.3% without four-phonon scattering. Four-phonon collisions make 28% of the scattering of those that carry the heat.", "Half of the heat is carried by phonons below 22 cm⁻¹, and nine tenths below 123, in a spectrum that reaches 348. Half is carried by free paths of over 21 nm, in modes that hold 0.16% of the heat capacity. Half is carried by phonons that are faster than 2.1 km/s, and half by those that live longer than 7.8 ps. These medians follow whichever modes still carry the heat, so more scattering can raise them.", "By frequency, in steps of 20 cm⁻¹ from zero, the shares of the heat are 35, 44, 4, 3, 2, 2, 1, 1, 2 and 2%, with 5% above 200. By branch, counted from the lowest at each wavevector, the first 6 carry 26, 33, 21, 1, 1 and 0%, and the other 54 together 19%.", "These are the 8 modes with the largest shares of the heat on this mesh of 343 wavevectors, each with its number of equivalent wavevectors, its frequency, speed and lifetime, and their joint share: branch 3 at q = (1/7, 0, 0), ×2, 33 cm⁻¹, 4.4 km/s, 7.9 ps, 6.7%; branch 2 at q = (0, 1/7, 0), ×2, 13 cm⁻¹, 2.2 km/s, 40 ps, 6.6%; branch 2 at q = (1/7, 0, 0), ×2, 17 cm⁻¹, 2.5 km/s, 16 ps, 4.4%; branch 1 at q = (1/7, 0, 0), ×2, 16 cm⁻¹, 2.1 km/s, 22 ps, 4.4%; branch 1 at q = (0, 0, 1/7), ×2, 11 cm⁻¹, 2.1 km/s, 29 ps, 4.1%; branch 3 at q = (0, 1/7, 0), ×2, 22 cm⁻¹, 3.7 km/s, 8.5 ps, 4.1%; branch 3 at q = (0, 0, 1/7), ×2, 21 cm⁻¹, 3.8 km/s, 9.0 ps, 4.0%; branch 2 at q = (0, 0, 1/7), ×2, 12 cm⁻¹, 2.3 km/s, 21 ps, 3.5%. The modes nearest Γ also stand for the longer waves that the mesh misses, so their shares, and those of the lowest frequencies, depend on the mesh. The four-phonon rates are sampled at random, so the lifetime and share of a mode that is scattered mostly that way can be far off.", "It would be 25% higher without four-phonon scattering, the same with one isotope of each element, and the same by relaxation times. Tunnelling between modes gives 53% of it, or 0.28 W/(m K), which is left out of the shares of the heat above. Our own correction for the longest sound waves, which phono3py's mesh samples poorly, gives 11% of the conductivity. In grains of 100 nm, whose walls scatter every phonon, it is 0.47 W/(m K), or 90% as much. That includes 0.28 W/(m K) of tunnelling, which was calculated again with the walls' scattering added to the modes' widths. Of the heat in those grains, tunnelling aside, half is carried below 24 cm⁻¹ and nine tenths below 166, and the lowest three branches carry 74%. With tunnelling, the conductivity within such a grain is 0.59 W/(m K) along a, 0.42 along b and 0.38 along c. Tunnelling isn't calculated again for the mean values without four-phonon scattering and with one isotope of each element, but is held at 0.28 W/(m K).", "By the fitted force constants, the lowest optical mode at Γ is 40 cm⁻¹, with 65% of its kinetic energy on Bi, 19% on In (12% on In1) and 15% on S; and the lowest mode of the waves that double the cell, at q = (0, 1/2, 1/2), is 29 cm⁻¹, with 39% of its kinetic energy on Bi, 30% on S (13% on S2) and 23% on In (12% on In2 and 11% on In1). Under 40 cm⁻¹ the fit can be off by tens of cm⁻¹, and can hide a weak instability. A mode can be low because its atoms are heavy, so these shares needn't show which atom is held most loosely.", "At 600 K its phonons are strongly damped. Heat then also shifts their frequencies, which is left out, and can change the value by a third or more.", "A separate calculation of its harmonic spectrum, by frozen waves, found no imaginary mode at its own wavevectors.", "The remaining notes are on the crystal's structure and ground state.", "The crystal's relaxation began in space group C2/c with 20 atoms in the primitive cell, and didn't keep that symmetry.", "The ground state's band edges weren't searched for again with spin–orbit coupling, so its gap with that may be too wide."]}, "run_times": {"this_property": ["Drawing of randomly displaced supercells: 4 s on 4 vCPUs (AMD EPYC).", "r²SCAN single point, 72 runs (spin-polarised): from 57 s (120 atoms, 2×2×2 k-mesh) to 12 min (200 atoms, 2×2×2 k-mesh) on 16 vCPUs, summing to 7.2 h.", "r²SCAN single point, 2 runs (200 atoms, 12 k-points, spin-polarised): 6.0 to 6.7 min each on 32 vCPUs (Intel Xeon).", "PBEsol+U single point, 3 runs (40 atoms, spin-polarised): from 11 s (12 k-points) to 1.9 min (120 k-points) on 16 vCPUs (Intel Xeon), summing to 2.5 min.", "PBEsol+U search for the lowest filling of the orbitals (40 atoms, 4 k-points, spin-polarised, light settings): 74 s on 4 vCPUs (Intel Xeon).", "PBEsol+U relaxation, 2 runs (40 atoms, spin-polarised): 68 s (48 k-points, 2 steps) and 95 s (24 k-points, 9 steps) on 16 vCPUs (Intel Xeon).", "PBEsol+U single point with band energies (40 atoms, 120 k-points, bands at 154 k-points, spin-polarised): 4.3 min on 16 vCPUs (Intel Xeon).", "phono3py and FourPhonon, phonon Boltzmann transport with three-phonon scattering and randomly sampled four-phonon processes, after a fit of force constants to given forces (20 atoms, 343 three-phonon q-points): 17 min on 16 vCPUs (Intel Xeon).", "Together these used 129 vCPU-hours."]}}